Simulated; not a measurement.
{"series": "GaN with n Sc on cation sites, in a cell of 48 formula units, with the dopants in quasi-random arrangement 4, stress-free", "what_changes": "the number n", "about": "These values are gathered from the members' own records, and the series may have further members that aren't given here. A pair of members is compared in the methods that have both. The methods disagree on it if two put it in opposite orders, each by more than any stated margin, and it's otherwise too close to tell if one is within that margin. Signs are counted likewise. A percentage is null where the mean size is within the margin. Agreement between methods doesn't show that they're right.", "quantities": [{"quantity": "the rock salt phase's energy over the wurtzite phase's, in meV per formula unit", "methods_and_checks": ["DFT, from structures that the learned potential PET-MAD proposed. Each semilocal functional has its own relaxations, and any other method is a single point on those of r²SCAN+rVV10. Rock salt's cations are always quasi-random. The nearest checks against measurements follow, for r²SCAN+rVV10. The dopant's share past which rock salt is lower than wurtzite, against where it first appears in films: 33% off on 4 values (mark 25%). This missed our marks. It's 49% against 35 to 40% in AlScN, 37% against 58% in ZnMgO, and 19% against 30% in AlCrN."], "members": [{"member": "n = 0 (Ga48N48)", "r²SCAN+rVV10": 891.3, "r²SCAN": 947.1, "PBEsol": 860.5, "LDA": 880.6, "HSE06": 955.1, "RPA@r²SCAN": 882.7}, {"member": "n = 8 (Ga40Sc8N48)", "r²SCAN+rVV10": 596.4, "r²SCAN": 652.7, "PBEsol": 568.8, "LDA": 572.4, "HSE06": 661.8}, {"member": "n = 12 (Ga36Sc12N48)", "r²SCAN+rVV10": 470.5, "r²SCAN": 527.1, "PBEsol": 445.7, "LDA": 442.2, "HSE06": 535.2}, {"member": "n = 16 (Ga32Sc16N48)", "r²SCAN+rVV10": 346.6, "r²SCAN": 403.2, "PBEsol": 325.2, "LDA": 314.9, "HSE06": 410.0}, {"member": "n = 20 (Ga28Sc20N48)", "r²SCAN+rVV10": 243.5, "r²SCAN": 299.6, "PBEsol": 223.7, "LDA": 208.2, "HSE06": 303.6}, {"member": "n = 24 (Ga24Sc24N48)", "r²SCAN+rVV10": 137.6, "r²SCAN": 192.5, "PBEsol": 121.9, "LDA": 102.7, "HSE06": 194.4}], "agreement": {"margin": 2.0, "all methods": {"on_each_member's_sign": {"agree": 6, "disagree": 0}, "on_each_pair's_order": {"agree": 15, "disagree": 0}}, "r²SCAN against r²SCAN+rVV10": {"on_each_member's_sign": {"agree": 6, "disagree": 0}, "on_each_pair's_order": {"agree": 15, "disagree": 0}, "mean_difference": 56.1, "mean_absolute_difference_as_percent_of_the_mean_size": 12.5, "mean_absolute_difference_in_changes_between_members_as_percent_of_their_mean_size": 0.2}, "PBEsol against r²SCAN+rVV10": {"on_each_member's_sign": {"agree": 6, "disagree": 0}, "on_each_pair's_order": {"agree": 15, "disagree": 0}, "mean_difference": -23.4, "mean_absolute_difference_as_percent_of_the_mean_size": 5.2, "mean_absolute_difference_in_changes_between_members_as_percent_of_their_mean_size": 2.1}, "LDA against r²SCAN+rVV10": {"on_each_member's_sign": {"agree": 6, "disagree": 0}, "on_each_pair's_order": {"agree": 15, "disagree": 0}, "mean_difference": -27.5, "mean_absolute_difference_as_percent_of_the_mean_size": 6.1, "mean_absolute_difference_in_changes_between_members_as_percent_of_their_mean_size": 3.2}, "HSE06 against r²SCAN+rVV10": {"on_each_member's_sign": {"agree": 6, "disagree": 0}, "on_each_pair's_order": {"agree": 15, "disagree": 0}, "mean_difference": 62.4, "mean_absolute_difference_as_percent_of_the_mean_size": 13.9, "mean_absolute_difference_in_changes_between_members_as_percent_of_their_mean_size": 1.2}}}, {"quantity": "the wurtzite phase's gap, in eV", "methods_and_checks": ["DFT, from structures that the learned potential PET-MAD proposed. Each semilocal functional has its own relaxations, and any other method is a single point on those of r²SCAN+rVV10. The gap counts a defect's level. The nearest checks against measurements follow. The HSE06 gap, against AlScN, AlBN, AlYN and ZnMgO films: 12% off on 13 values (mark 10%); the changes are 39% off; 7 of 8 go the right way. This missed our marks."], "members": [{"member": "n = 0 (Ga48N48)", "r²SCAN+rVV10": 2.37, "r²SCAN": 2.36, "PBEsol": 1.89, "LDA": 2.13, "HSE06": 3.26, "G₀W₀@r²SCAN": 3.6}, {"member": "n = 8 (Ga40Sc8N48)", "r²SCAN+rVV10": 2.69, "r²SCAN": 2.68, "PBEsol": 2.23, "LDA": 2.46, "HSE06": 3.53}, {"member": "n = 12 (Ga36Sc12N48)", "r²SCAN+rVV10": 2.85, "r²SCAN": 2.85, "PBEsol": 2.41, "LDA": 2.62, "HSE06": 3.68}, {"member": "n = 16 (Ga32Sc16N48)", "r²SCAN+rVV10": 2.93, "r²SCAN": 2.94, "PBEsol": 2.49, "LDA": 2.69, "HSE06": 3.75}, {"member": "n = 20 (Ga28Sc20N48)", "r²SCAN+rVV10": 3.08, "r²SCAN": 3.1, "PBEsol": 2.64, "LDA": 2.82, "HSE06": 3.87}, {"member": "n = 24 (Ga24Sc24N48)", "r²SCAN+rVV10": 3.04, "r²SCAN": 3.09, "PBEsol": 2.59, "LDA": 2.7, "HSE06": 3.81}], "agreement": {"margin": 0.03, "all methods": {"on_each_member's_sign": {"agree": 6, "disagree": 0}, "on_each_pair's_order": {"agree": 13, "disagree": 0, "too_close_to_tell": 2}}, "r²SCAN against r²SCAN+rVV10": {"on_each_member's_sign": {"agree": 6, "disagree": 0}, "on_each_pair's_order": {"agree": 14, "disagree": 0, "too_close_to_tell": 1}, "mean_difference": 0.01, "mean_absolute_difference_as_percent_of_the_mean_size": 0.6, "mean_absolute_difference_in_changes_between_members_as_percent_of_their_mean_size": 8.5}, "PBEsol against r²SCAN+rVV10": {"on_each_member's_sign": {"agree": 6, "disagree": 0}, "on_each_pair's_order": {"agree": 15, "disagree": 0}, "mean_difference": -0.452, "mean_absolute_difference_as_percent_of_the_mean_size": 16.0, "mean_absolute_difference_in_changes_between_members_as_percent_of_their_mean_size": 5.8}, "LDA against r²SCAN+rVV10": {"on_each_member's_sign": {"agree": 6, "disagree": 0}, "on_each_pair's_order": {"agree": 14, "disagree": 0, "too_close_to_tell": 1}, "mean_difference": -0.257, "mean_absolute_difference_as_percent_of_the_mean_size": 9.1, "mean_absolute_difference_in_changes_between_members_as_percent_of_their_mean_size": 13.7}, "HSE06 against r²SCAN+rVV10": {"on_each_member's_sign": {"agree": 6, "disagree": 0}, "on_each_pair's_order": {"agree": 15, "disagree": 0}, "mean_difference": 0.823, "mean_absolute_difference_as_percent_of_the_mean_size": 29.1, "mean_absolute_difference_in_changes_between_members_as_percent_of_their_mean_size": 16.2}}}, {"quantity": "the barrier to uniform reversal by the layered hexagonal structure, in meV per formula unit", "methods_and_checks": ["DFT, from structures that the learned potential PET-MAD proposed. Each semilocal functional has its own relaxations, and any other method is a single point on those of r²SCAN+rVV10. A barrier is its top over the starting state, so it leaves out the larger climb from any lower structure on the way. Barriers have no measured values. The nearest checks against measurements follow, for r²SCAN+rVV10. The steepest slope of a uniform reversal's energy against its polarisation, in stress-free cells, against alloy films' coercive fields: 4.0 times as large on 9 values (mark 50%). This missed our marks. In clamped AlScN it's 6 times. Films switch by nuclei and moving walls. That slope's relative changes, against those of coercive fields: the changes are 39% off; 12 of 14 go the right way. This met our marks."], "members": [{"member": "n = 0 (Ga48N48)", "r²SCAN+rVV10": 490.2, "r²SCAN": 495.4, "PBEsol": 468.1, "LDA": 487.0, "HSE06": 489.7, "RPA@r²SCAN": 488.3}, {"member": "n = 8 (Ga40Sc8N48)", "r²SCAN+rVV10": 334.1, "r²SCAN": 343.2, "PBEsol": 314.4, "LDA": 322.7, "HSE06": 339.9}, {"member": "n = 12 (Ga36Sc12N48)", "r²SCAN+rVV10": 267.9, "r²SCAN": 278.6, "PBEsol": 248.6, "LDA": 252.4, "HSE06": 275.7}, {"member": "n = 16 (Ga32Sc16N48)", "r²SCAN+rVV10": 201.0, "r²SCAN": 212.5, "PBEsol": 183.0, "LDA": 182.7, "HSE06": 209.8}, {"member": "n = 20 (Ga28Sc20N48)", "r²SCAN+rVV10": 135.8, "r²SCAN": 147.5, "PBEsol": 118.8, "LDA": 114.6, "HSE06": 144.8}, {"member": "n = 24 (Ga24Sc24N48)", "r²SCAN+rVV10": 81.7, "r²SCAN": 92.6, "PBEsol": 66.4, "LDA": 61.0, "HSE06": 89.4}], "agreement": {"margin": 2.0, "all methods": {"on_each_member's_sign": {"agree": 6, "disagree": 0}, "on_each_pair's_order": {"agree": 15, "disagree": 0}}, "r²SCAN against r²SCAN+rVV10": {"on_each_member's_sign": {"agree": 6, "disagree": 0}, "on_each_pair's_order": {"agree": 15, "disagree": 0}, "mean_difference": 9.85, "mean_absolute_difference_as_percent_of_the_mean_size": 3.9, "mean_absolute_difference_in_changes_between_members_as_percent_of_their_mean_size": 1.5}, "PBEsol against r²SCAN+rVV10": {"on_each_member's_sign": {"agree": 6, "disagree": 0}, "on_each_pair's_order": {"agree": 15, "disagree": 0}, "mean_difference": -18.6, "mean_absolute_difference_as_percent_of_the_mean_size": 7.4, "mean_absolute_difference_in_changes_between_members_as_percent_of_their_mean_size": 1.6}, "LDA against r²SCAN+rVV10": {"on_each_member's_sign": {"agree": 6, "disagree": 0}, "on_each_pair's_order": {"agree": 15, "disagree": 0}, "mean_difference": -15.1, "mean_absolute_difference_as_percent_of_the_mean_size": 6.0, "mean_absolute_difference_in_changes_between_members_as_percent_of_their_mean_size": 4.5}, "HSE06 against r²SCAN+rVV10": {"on_each_member's_sign": {"agree": 6, "disagree": 0}, "on_each_pair's_order": {"agree": 15, "disagree": 0}, "mean_difference": 6.43, "mean_absolute_difference_as_percent_of_the_mean_size": 2.6, "mean_absolute_difference_in_changes_between_members_as_percent_of_their_mean_size": 2.1}}}, {"quantity": "the barrier on the lowest free path found, in meV per formula unit", "methods_and_checks": ["DFT, from structures that the learned potential PET-MAD proposed. Each semilocal functional has its own relaxations, and any other method is a single point on those of r²SCAN+rVV10. A barrier is its top over the starting state, so it leaves out the larger climb from any lower structure on the way. On a free path the rows of atoms needn't reverse in step, so its barrier depends on the cell's size. The main method is r²SCAN+rVV10. The other methods have only the saddle that is highest in the main one. Barriers have no measured values. The nearest checks against measurements follow, for r²SCAN+rVV10. The steepest slope of a uniform reversal's energy against its polarisation, in stress-free cells, against alloy films' coercive fields: 4.0 times as large on 9 values (mark 50%). This missed our marks. In clamped AlScN it's 6 times. Films switch by nuclei and moving walls. That slope's relative changes, against those of coercive fields: the changes are 39% off; 12 of 14 go the right way. This met our marks."], "members": [{"member": "n = 0 (Ga48N48)", "r²SCAN+rVV10": 126.2, "r²SCAN": 120.0, "PBEsol": 118.5, "LDA": 126.6, "HSE06": 116.4}, {"member": "n = 8 (Ga40Sc8N48)", "r²SCAN+rVV10": 99.4, "r²SCAN": 94.2, "PBEsol": 93.4, "LDA": 99.6, "HSE06": 90.9}, {"member": "n = 12 (Ga36Sc12N48)", "r²SCAN+rVV10": 89.8, "r²SCAN": 84.9, "PBEsol": 84.2, "LDA": 89.7, "HSE06": 82.0}, {"member": "n = 16 (Ga32Sc16N48)", "r²SCAN+rVV10": 80.9, "r²SCAN": 76.2, "PBEsol": 76.1, "LDA": 81.3, "HSE06": 73.5}, {"member": "n = 20 (Ga28Sc20N48)", "r²SCAN+rVV10": 67.8, "r²SCAN": 66.8, "PBEsol": 63.7, "LDA": 64.6, "HSE06": 66.0}, {"member": "n = 24 (Ga24Sc24N48)", "r²SCAN+rVV10": 54.2, "r²SCAN": 58.2, "PBEsol": 47.4, "LDA": 43.9, "HSE06": 57.9}], "agreement": {"margin": 2.0, "all methods": {"on_each_member's_sign": {"agree": 6, "disagree": 0}, "on_each_pair's_order": {"agree": 15, "disagree": 0}}, "r²SCAN against r²SCAN+rVV10": {"on_each_member's_sign": {"agree": 6, "disagree": 0}, "on_each_pair's_order": {"agree": 15, "disagree": 0}, "mean_difference": -3.0, "mean_absolute_difference_as_percent_of_the_mean_size": 5.0, "mean_absolute_difference_in_changes_between_members_as_percent_of_their_mean_size": 13.8}, "PBEsol against r²SCAN+rVV10": {"on_each_member's_sign": {"agree": 6, "disagree": 0}, "on_each_pair's_order": {"agree": 15, "disagree": 0}, "mean_difference": -5.83, "mean_absolute_difference_as_percent_of_the_mean_size": 6.8, "mean_absolute_difference_in_changes_between_members_as_percent_of_their_mean_size": 5.3}, "LDA against r²SCAN+rVV10": {"on_each_member's_sign": {"agree": 6, "disagree": 0}, "on_each_pair's_order": {"agree": 15, "disagree": 0}, "mean_difference": -2.1, "mean_absolute_difference_as_percent_of_the_mean_size": 2.8, "mean_absolute_difference_in_changes_between_members_as_percent_of_their_mean_size": 13.9}, "HSE06 against r²SCAN+rVV10": {"on_each_member's_sign": {"agree": 6, "disagree": 0}, "on_each_pair's_order": {"agree": 15, "disagree": 0}, "mean_difference": -5.27, "mean_absolute_difference_as_percent_of_the_mean_size": 7.5, "mean_absolute_difference_in_changes_between_members_as_percent_of_their_mean_size": 19.0}}}, {"quantity": "the polarisation that reverses by the layered hexagonal structure, in μC/cm²", "methods_and_checks": ["DFT, from structures that the learned potential PET-MAD proposed. Each semilocal functional has its own relaxations, and any other method is a single point on those of r²SCAN+rVV10. The nearest checks against measurements follow, for r²SCAN+rVV10. The polarisation, against the remanent one of AlScN, AlBN, AlYN, AlGdN, GaScN and ZnMgO films: 7% off on 15 values (mark 10%); the changes are 37% off; 6 of 6 go the right way. This met our marks."], "members": [{"member": "n = 0 (Ga48N48)", "r²SCAN+rVV10": 134.2, "r²SCAN": 133.5, "PBEsol": 133.7, "LDA": 136.6}, {"member": "n = 8 (Ga40Sc8N48)", "r²SCAN+rVV10": 126.2, "r²SCAN": 125.8, "PBEsol": 126.2, "LDA": 128.6}, {"member": "n = 12 (Ga36Sc12N48)", "r²SCAN+rVV10": 121.5, "r²SCAN": 121.2, "PBEsol": 121.6, "LDA": 123.8}, {"member": "n = 16 (Ga32Sc16N48)", "r²SCAN+rVV10": 115.4, "r²SCAN": 115.7, "PBEsol": 115.7, "LDA": 117.4}, {"member": "n = 20 (Ga28Sc20N48)", "r²SCAN+rVV10": 108.5, "r²SCAN": 109.4, "PBEsol": 108.8, "LDA": 109.5}, {"member": "n = 24 (Ga24Sc24N48)", "r²SCAN+rVV10": 97.1, "r²SCAN": 99.8, "PBEsol": 96.5, "LDA": 93.5}], "agreement": {"margin": 0.3, "all methods": {"on_each_member's_sign": {"agree": 6, "disagree": 0}, "on_each_pair's_order": {"agree": 15, "disagree": 0}}, "r²SCAN against r²SCAN+rVV10": {"on_each_member's_sign": {"agree": 6, "disagree": 0}, "on_each_pair's_order": {"agree": 15, "disagree": 0}, "mean_difference": 0.417, "mean_absolute_difference_as_percent_of_the_mean_size": 0.8, "mean_absolute_difference_in_changes_between_members_as_percent_of_their_mean_size": 8.8}, "PBEsol against r²SCAN+rVV10": {"on_each_member's_sign": {"agree": 6, "disagree": 0}, "on_each_pair's_order": {"agree": 15, "disagree": 0}, "mean_difference": -0.0667, "mean_absolute_difference_as_percent_of_the_mean_size": 0.3, "mean_absolute_difference_in_changes_between_members_as_percent_of_their_mean_size": 2.9}, "LDA against r²SCAN+rVV10": {"on_each_member's_sign": {"agree": 6, "disagree": 0}, "on_each_pair's_order": {"agree": 15, "disagree": 0}, "mean_difference": 1.08, "mean_absolute_difference_as_percent_of_the_mean_size": 1.9, "mean_absolute_difference_in_changes_between_members_as_percent_of_their_mean_size": 14.1}}}]}